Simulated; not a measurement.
{"formula": "Ba3EuI8", "space_group": "I4/mmm", "property": "magnetic ground state among collinear orders", "method": {"name": "r²SCAN+rVV10", "program": "dft", "known_error": "On compounds whose moments are Eu's in our tests, it told rightly whether a magnet has a net moment or is an antiferromagnet in 40 of 65, gave a net moment to 25 of the 51 antiferromagnets, and gave moments to all 6 that have no magnetic order. Its competing phases and elements may have used any of our builds. Put on one zero, their energies agreed within 0.13 meV per atom in nine of ten, but about one magnetic run in fifty ended in another state."}, "notes": ["The moments are spins alone, and a site's is that within a sphere whose radius is about 0.4 of its atom's shortest bond.", "The values with spin–orbit coupling rest on a further run, with no atom moved and the spins started along c. All the others leave it out.", "r²SCAN can make the volume of a compound of divalent Eu 5% too small.", "r²SCAN puts europium's filled 4f states too high, so the real gap may be much wider than r²SCAN's.", "With spin–orbit coupling a gap in r²SCAN+rVV10 is usually too narrow, so it needn't be nearer the real one than the gap without."], "caution": "Some of these results are doubtful; see the notes after them.", "values": {"magnetic_order": "ferromagnetic", "kind_of_order_is_decided_in_this_method": false, "net_moment_μB_per_formula_unit": 7.0, "magnetisation_T": 0.15, "site_moments_μB": {"Eu": 6.97}, "with_spin_orbit": {"sizes_of_spin_moments_μB": {"Eu": 6.95}, "net_spin_moment_μB_per_formula_unit": 6.98}, "without_it_on_the_same_k_points": {"sizes_of_spin_moments_μB": {"Eu": 6.97}, "net_spin_moment_μB_per_formula_unit": 7.0}}, "structure": {"cell": {"a": 8.161, "c": 16.313}, "sites": [["Ba", "2a", 0, 0, 0], ["Ba", "4d", 0, 0.5, 0.25], ["Eu", "2b", 0, 0, 0.5], ["I", "16m", 0.2449, 0.2449, 0.3774]], "relaxed_in": "r²SCAN+rVV10", "starting_structure": "a calculated one from the Alexandria database"}, "ground_state": {"method": "r²SCAN+rVV10", "program": "dft", "energy_above_hull_meV_per_atom": 48}, "notes_on_the_results": {"notes": ["The magnetic order is undecided, since the lowest states are too close to rank with confidence. One of them has opposed spins and no net moment, and the values are for another. The spins lie 8.2 Å or more apart and hardly couple, so they would be paramagnetic at all but the lowest temperatures.", "This is the lowest state found from four collinear starts. With the full k-points, and relaxed only where that promised a gain, the best other state, in which the share of Eu–Eu pairs that are opposed is all at 8.16 Å and half at 9.99 Å, lies within 0.1 meV per Eu of it. The gap depends on the order: in r²SCAN+rVV10 and on the same k-points, another state, with opposed spins and no net moment, has a gap that is 0.10 eV wider."]}}